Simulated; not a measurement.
{"material": "amorphous Si₀.₇Ba₀.₃O₁.₀₃N₀.₄₄ on monolayer MoSe₂", "family": "amorphous insulators on monolayer channels", "design": {"channel": "MoSe2", "host": "Si", "guest": "Ba", "share": 0.3, "nitrogen": 0.3}, "what": "one periodic stack of amorphous Si₀.₇Ba₀.₃O₁.₀₃N₀.₄₄ and monolayer MoSe₂, with two interfaces", "formula": "Ba16Mo12H8N24O58Se24Si37", "method": "A stack is periodic, with one perfect trigonal prismatic sheet of 12 formula units between the two faces of a film of the insulator. The film was melted and quenched alone by the learned potential PET-MAD, with every mass set to 25 u, and four hydrogens on each face, which extra anions balance (two H₂O in an oxide). Restraints kept it within 21 Å, the anions apart, and each hydrogen on an anion near its face. That potential, with D3's dispersion, laid the sheet on the film and set the stack's height. Then r²SCAN+rVV10 relaxed its atoms for up to about eight steps at Γ, and r²SCAN at one other k-point lined up the sheet and the film's middle by the potentials at their atoms. The insulator's edges are medians over 6 cells of the glass alone, which PET-MAD quenched and r²SCAN relaxed. They are from PBE0 with 1/ε∞ of exact exchange, in one snapshot of PET-MAD's zero-point and 300 K vibrations. The sheet is cut from the 2H crystal, as r²SCAN+rVV10 relaxes that. Its edges are the free sheet's in HSE06, each moved as spin–orbit coupling moves r²SCAN's. The code is our DFT code, but for the crystal, the spin–orbit shifts and the glass's ε∞, which are VASP's.", "check_against_measurements": {"summary": "This method failed its check, against 20 barriers for holes by photoemission on MoS₂ and WS₂ of one or more layers. A change of insulator was 1.31 eV off (root mean square), where 0.5 was allowed and predicting no change gives 1.28. The values were 1.0 eV off, and the worst, one each of TiO₂ and ZnO, 2.5 eV. Three changes of channel on silica were 0.95 eV off, against 0.57. Six conduction edges by internal photoemission were from 0.4 eV too low to 1.4 eV too high. These figures are from before hydrogen was tethered to the anions in the melt. The channel's gap, which the barrier for electrons subtracts, is unchecked, as are the density, the permittivity and the bonds.", "properties": {}}, "caveats": ["The barriers rest on the dipoles of the film's faces, which the potential and the assumed amount of hydrogen set, and the standard errors leave that out. The potential feels no long-range field, and nothing keeps a film unpolarised. So a stack's barriers are for the film's middle, between faces whose own can differ by 2 eV. An insulator that is grown on a sheet may meet it quite differently, and its screening of the sheet's gap isn't included.", "A stack has a gap if r²SCAN gives it over 0.3 eV at its one k-point. The others are averaged in, and the mean is unsound if they are the majority.", "By our own rule, a cell is partly crystallised if its cations' strongest Bragg peak is over half a perfect crystal's. Glassy ones have 0.15 to 0.4 of it, and some lie between.", "The hybrid's gaps of these glasses can miss those of real films by about 2 eV either way. Silica's is 9.9 eV against a measured 8.9 (Afanas'ev and Stesmans, 2000).", "The quick quench leaves defects in some films, such as molecules of water, or silicon with under four anions."], "this_stack": {"electron_barrier_ev": 2.232, "hole_barrier_ev": 1.485, "r2scan_gap_at_one_k_point_ev": 0.91}, "mean_of_all_stacks": {"electron_barrier_ev": 2.381, "hole_barrier_ev": 1.336, "percent_with_a_gap": 68.75}, "partly_crystallised": false, "strongest_bragg_peak_of_the_cations": 0.199, "closest_pair_across_without_hydrogen": {"atoms": "Se–O", "angstrom": 2.8}, "hydrogens_on_no_anion": 0, "oxygens_with_two_or_more_hydrogens": 0, "silicons_with_under_four_anions": 2, "quench_ps": 14.4, "structure_from_learned_potential": {"lattice_angstrom": [[11.46, 0.0, 0.0], [-5.73, 9.924, 0.0], [0.0, 0.0, 28.481]], "sites_fractional": [["Mo", 0.158, 0.6699, 0.0609], ["Se", 0.8252, 0.335, 0.0042], ["Se", 0.8244, 0.3362, 0.1202], ["Mo", 0.3239, 0.0022, 0.0608], ["Se", 0.9909, 0.6691, 0.003], ["Se", 0.9929, 0.6695, 0.119], ["Mo", 0.1578, 0.1672, 0.0621], ["Se", 0.8244, 0.8365, 0.0033], ["Se", 0.8234, 0.834, 0.1196], ["Mo", 0.3227, 0.4995, 0.0613], ["Se", 0.9898, 0.1673, 0.005], ["Se", 0.9909, 0.1677, 0.1199], ["Mo", 0.49, 0.836, 0.0611], ["Se", 0.156, 0.5009, 0.0037], ["Se", 0.1588, 0.504, 0.1194], ["Mo", 0.49, 0.3334, 0.0617], ["Se", 0.1565, 0.0017, 0.003], ["Se", 0.1574, 0.0004, 0.1198], ["Mo", 0.6584, 0.6694, 0.0612], ["Se", 0.3236, 0.3325, 0.0038], ["Se", 0.324, 0.335, 0.1201], ["Mo", 0.8229, 0.0005, 0.0622], ["Se", 0.4901, 0.6679, 0.0031], ["Se", 0.4886, 0.6674, 0.1181], ["Mo", 0.6577, 0.1685, 0.0621], ["Se", 0.3243, 0.8359, 0.0025], ["Se", 0.3235, 0.836, 0.1189], ["Mo", 0.826, 0.5025, 0.0618], ["Se", 0.4926, 0.1688, 0.0031], ["Se", 0.4897, 0.1675, 0.1198], ["Mo", 0.9905, 0.8351, 0.0614], ["Se", 0.659, 0.5016, 0.0044], ["Se", 0.657, 0.5018, 0.1192], ["Mo", 0.9907, 0.3353, 0.0623], ["Se", 0.658, 0.0024, 0.0037], ["Se", 0.6555, 0.0003, 0.1202], ["N", 0.4621, 0.4476, 0.4722], ["Ba", 0.5466, 0.4601, 0.8919], ["Si", 0.2298, 0.6304, 0.2362], ["O", 0.2431, 0.8711, 0.7243], ["Si", 0.2785, 0.621, 0.4372], ["Si", 0.9552, 0.5679, 0.6332], ["Ba", 0.8975, 0.7605, 0.5468], ["O", 0.4391, 0.9695, 0.8945], ["Ba", 0.4241, 0.9689, 0.2845], ["Si", 0.1879, 0.3553, 0.8672], ["O", 0.8871, 0.4959, 0.4938], ["O", 0.6419, 0.3294, 0.8297], ["Si", 0.3196, 0.1806, 0.3788], ["Si", 0.2415, 0.0099, 0.5311], ["O", 0.1313, 0.0632, 0.8282], ["O", 0.6726, 0.1991, 0.2461], ["O", 0.206, 0.2546, 0.2719], ["O", 0.3926, 0.1703, 0.6296], ["O", 0.0206, 0.7532, 0.4602], ["O", 0.3497, 0.6506, 0.5654], ["O", 0.6052, 0.6772, 0.7169], ["N", 0.8132, 0.557, 0.6159], ["N", 0.1408, 0.425, 0.8261], ["N", 0.3403, 0.6712, 0.3843], ["O", 0.8668, 0.8647, 0.7192], ["Ba", 0.6075, 0.8375, 0.3946], ["O", 0.0442, 0.7152, 0.6652], ["N", 0.2382, 0.2361, 0.4169], ["O", 0.3921, 0.2935, 0.3356], ["O", 0.606, 0.0859, 0.8183], ["O", 0.253, 0.4595, 0.3239], ["Si", 0.2468, 0.5959, 0.3382], ["N", 0.0588, 0.2005, 0.8868], ["Si", 0.7173, 0.2409, 0.8365], ["Si", 0.8383, 0.9519, 0.2998], ["Ba", 0.6256, 0.4057, 0.2684], ["Ba", 0.0274, 0.259, 0.3772], ["Si", 0.5342, 0.3032, 0.7849], ["O", 0.9256, 0.4493, 0.6744], ["O", 0.0207, 0.3586, 0.7408], ["N", 0.6625, 0.8612, 0.7858], ["O", 0.5161, 0.034, 0.6283], ["O", 0.4416, 0.4874, 0.2588], ["Si", 0.9886, 0.61, 0.3534], ["O", 0.3611, 0.7451, 0.2093], ["Ba", 0.5544, 0.6865, 0.629], ["Si", 0.4611, 0.7293, 0.5255], ["O", 0.5738, 0.0823, 0.4625], ["N", 0.5459, 0.4447, 0.6375], ["O", 0.1858, 0.6108, 0.7004], ["Si", 0.8575, 0.9426, 0.6699], ["Si", 0.1923, 0.2291, 0.5581], ["Si", 0.979, 0.6725, 0.252], ["O", 0.9336, 0.9027, 0.3293], ["O", 0.9779, 0.1596, 0.798], ["Ba", 0.9282, 0.2317, 0.2384], ["N", 0.856, 0.9678, 0.2403], ["Si", 0.707, 0.8281, 0.7356], ["N", 0.0855, 0.8432, 0.2691], ["O", 0.2828, 0.6922, 0.2919], ["Si", 0.6988, 0.8446, 0.8419], ["O", 0.6342, 0.688, 0.8563], ["Si", 0.1096, 0.215, 0.6446], ["O", 0.2268, 0.4574, 0.446], ["Si", 0.125, 0.1246, 0.4598], ["Ba", 0.5874, 0.7357, 0.2321], ["N", 0.71, 0.1821, 0.8915], ["O", 0.6312, 0.2876, 0.5891], ["O", 0.0865, 0.6331, 0.2281], ["Ba", 0.0592, 0.4307, 0.5323], ["O", 0.4111, 0.6974, 0.4715], ["O", 0.975, 0.0637, 0.4433], ["Si", 0.2988, 0.3661, 0.4585], ["O", 0.3548, 0.1518, 0.8908], ["N", 0.4159, 0.0741, 0.5429], ["Ba", 0.6516, 0.3541, 0.4519], ["O", 0.1863, 0.0326, 0.4799], ["Ba", 0.172, 0.0562, 0.7328], ["N", 0.8906, 0.5311, 0.3996], ["Si", 0.004, 0.3164, 0.7973], ["N", 0.2569, 0.2731, 0.6703], ["Si", 0.5423, 0.5359, 0.5179], ["O", 0.5076, 0.8924, 0.5312], ["Si", 0.3883, 0.3127, 0.632], ["N", 0.4314, 0.1569, 0.4065], ["O", 0.0137, 0.6053, 0.7479], ["O", 0.29, 0.4617, 0.9076], ["O", 0.6274, 0.9075, 0.8767], ["O", 0.4954, 0.9714, 0.3742], ["O", 0.0738, 0.7786, 0.3572], ["O", 0.9155, 0.5834, 0.3017], ["N", 0.8332, 0.6271, 0.2239], ["O", 0.7158, 0.9339, 0.6904], ["O", 0.5369, 0.4433, 0.7828], ["O", 0.8595, 0.3094, 0.8096], ["O", 0.5885, 0.2672, 0.7389], ["N", 0.3378, 0.9109, 0.4604], ["O", 0.3808, 0.1604, 0.2571], ["O", 0.6818, 0.8412, 0.3127], ["Ba", 0.5612, 0.0406, 0.7209], ["O", 0.8731, 0.0999, 0.3198], ["Si", 0.9985, 0.0814, 0.843], ["O", 0.9887, 0.0959, 0.6756], ["O", 0.0601, 0.5727, 0.5964], ["Si", 0.2824, 0.4247, 0.2686], ["O", 0.6382, 0.4883, 0.5435], ["Si", 0.9733, 0.5897, 0.4503], ["Si", 0.6588, 0.4423, 0.5989], ["Si", 0.1324, 0.7228, 0.7124], ["N", 0.192, 0.4677, 0.2335], ["O", 0.3457, 0.3363, 0.5775], ["N", 0.2084, 0.0592, 0.3358], ["Ba", 0.7263, 0.5324, 0.7133], ["Si", 0.4621, 0.9883, 0.503], ["Si", 0.4491, 0.0259, 0.4177], ["Ba", 0.4271, 0.583, 0.7878], ["Si", 0.2927, 0.1879, 0.2934], ["Ba", 0.2823, 0.8013, 0.6078], ["N", 0.1699, 0.8411, 0.536], ["N", 0.5868, 0.6912, 0.5331], ["N", 0.1838, 0.2586, 0.5008], ["Si", 0.5874, 0.0227, 0.8738], ["Si", 0.1762, 0.7958, 0.4788], ["O", 0.0855, 0.5407, 0.3482], ["O", 0.834, 0.8665, 0.6221], ["O", 0.3043, 0.322, 0.8448], ["Si", 0.0322, 0.4893, 0.7172], ["Si", 0.4954, 0.14, 0.5982], ["N", 0.1474, 0.6358, 0.4614], ["N", 0.075, 0.2392, 0.5913], ["O", 0.1763, 0.0769, 0.5661], ["Si", 0.291, 0.17, 0.845], ["O", 0.3784, 0.1771, 0.7969], ["O", 0.8658, 0.9387, 0.8527], ["Si", 0.0732, 0.8984, 0.3248], ["H", 0.0995, 0.9076, 0.2424], ["H", 0.6401, 0.1856, 0.2142], ["H", 0.8399, 0.654, 0.1897], ["H", 0.9058, 0.9267, 0.2239], ["H", 0.4059, 0.0355, 0.8944], ["H", 0.2557, 0.5047, 0.9282], ["H", 0.0589, 0.1707, 0.9203], ["H", 0.7637, 0.2182, 0.921]]}, "structure_after_r2scan": {"lattice_angstrom": [[11.46, 0.0, 0.0], [-5.73, 9.924, 0.0], [0.0, 0.0, 28.481]], "sites_fractional": [["Mo", 0.1559, 0.6793, 0.0634], ["Se", 0.8216, 0.3445, 0.0067], ["Se", 0.8214, 0.3455, 0.1235], ["Mo", 0.3206, 0.0108, 0.0631], ["Se", 0.9877, 0.678, 0.0055], ["Se", 0.9906, 0.6791, 0.1221], ["Mo", 0.1549, 0.1767, 0.0646], ["Se", 0.8206, 0.8451, 0.0053], ["Se", 0.8196, 0.8426, 0.1224], ["Mo", 0.3195, 0.5085, 0.0637], ["Se", 0.9865, 0.1769, 0.0071], ["Se", 0.9875, 0.1765, 0.1226], ["Mo", 0.4858, 0.8448, 0.0636], ["Se", 0.1532, 0.5103, 0.0058], ["Se", 0.1558, 0.513, 0.1223], ["Mo", 0.4867, 0.3429, 0.0642], ["Se", 0.1535, 0.011, 0.0052], ["Se", 0.1545, 0.0093, 0.1225], ["Mo", 0.6541, 0.6776, 0.0633], ["Se", 0.3203, 0.3414, 0.0059], ["Se", 0.3208, 0.3439, 0.1232], ["Mo", 0.819, 0.0093, 0.0646], ["Se", 0.4861, 0.677, 0.0052], ["Se", 0.4855, 0.6767, 0.1207], ["Mo", 0.6544, 0.1777, 0.0647], ["Se", 0.3209, 0.845, 0.0046], ["Se", 0.3205, 0.8456, 0.1223], ["Mo", 0.8225, 0.5117, 0.0646], ["Se", 0.4892, 0.1778, 0.0054], ["Se", 0.4861, 0.1762, 0.1226], ["Mo", 0.9871, 0.8443, 0.0637], ["Se", 0.6554, 0.5103, 0.0063], ["Se", 0.6535, 0.5106, 0.1223], ["Mo", 0.988, 0.3451, 0.0647], ["Se", 0.6542, 0.0116, 0.0059], ["Se", 0.6522, 0.0093, 0.1231], ["N", 0.4654, 0.4423, 0.4715], ["Ba", 0.5531, 0.4655, 0.891], ["Si", 0.2202, 0.6151, 0.2341], ["O", 0.2501, 0.8771, 0.7232], ["Si", 0.2812, 0.6165, 0.4348], ["Si", 0.9597, 0.5677, 0.6331], ["Ba", 0.9018, 0.7544, 0.5453], ["O", 0.4443, 0.9759, 0.8943], ["Ba", 0.4174, 0.9608, 0.2865], ["Si", 0.19, 0.3594, 0.8685], ["O", 0.8919, 0.4962, 0.4944], ["O", 0.6447, 0.3346, 0.8291], ["Si", 0.3218, 0.1739, 0.3776], ["Si", 0.2428, 0.0058, 0.5302], ["O", 0.1351, 0.0696, 0.8275], ["O", 0.6604, 0.1805, 0.2469], ["O", 0.1969, 0.2408, 0.2721], ["O", 0.3951, 0.1683, 0.6298], ["O", 0.0232, 0.7492, 0.459], ["O", 0.3477, 0.6438, 0.5624], ["O", 0.6014, 0.6816, 0.7164], ["N", 0.8168, 0.5551, 0.6158], ["N", 0.142, 0.4296, 0.8281], ["N", 0.342, 0.6657, 0.3817], ["O", 0.865, 0.8647, 0.7194], ["Ba", 0.6103, 0.8318, 0.3957], ["O", 0.0485, 0.7175, 0.6645], ["N", 0.2425, 0.2313, 0.4159], ["O", 0.3906, 0.2838, 0.3334], ["O", 0.6096, 0.0921, 0.8179], ["O", 0.2502, 0.4496, 0.3221], ["Si", 0.2462, 0.5876, 0.3362], ["N", 0.061, 0.2028, 0.8872], ["Si", 0.7216, 0.2475, 0.8353], ["Si", 0.8329, 0.941, 0.2998], ["Ba", 0.6164, 0.3918, 0.2665], ["Ba", 0.0328, 0.2495, 0.3738], ["Si", 0.5383, 0.3104, 0.7842], ["O", 0.9315, 0.4521, 0.6753], ["O", 0.0321, 0.3664, 0.7414], ["N", 0.6639, 0.8674, 0.7854], ["O", 0.5191, 0.0324, 0.628], ["O", 0.4326, 0.4709, 0.2559], ["Si", 0.9866, 0.6004, 0.3527], ["O", 0.3476, 0.7268, 0.2046], ["Ba", 0.5574, 0.6856, 0.627], ["Si", 0.4615, 0.7249, 0.5233], ["O", 0.5774, 0.0802, 0.4627], ["N", 0.5492, 0.444, 0.6369], ["O", 0.1934, 0.6171, 0.6996], ["Si", 0.8581, 0.9422, 0.6694], ["Si", 0.1957, 0.2255, 0.557], ["Si", 0.9724, 0.6611, 0.252], ["O", 0.932, 0.8962, 0.329], ["O", 0.9803, 0.1654, 0.7981], ["Ba", 0.9163, 0.2176, 0.2392], ["N", 0.8472, 0.9546, 0.2401], ["Si", 0.7061, 0.8321, 0.7351], ["N", 0.0796, 0.8323, 0.2685], ["O", 0.2829, 0.6808, 0.2888], ["Si", 0.7014, 0.8502, 0.8413], ["O", 0.6358, 0.6937, 0.8559], ["Si", 0.1125, 0.2147, 0.6435], ["O", 0.2309, 0.4537, 0.4447], ["Si", 0.1279, 0.121, 0.4587], ["Ba", 0.5753, 0.724, 0.2348], ["N", 0.7157, 0.1905, 0.8906], ["O", 0.6325, 0.2853, 0.5885], ["O", 0.0775, 0.619, 0.2278], ["Ba", 0.0701, 0.4331, 0.5317], ["O", 0.4143, 0.6958, 0.4691], ["O", 0.9779, 0.0594, 0.4421], ["Si", 0.3019, 0.3617, 0.4572], ["O", 0.3608, 0.1588, 0.8896], ["N", 0.4173, 0.0702, 0.5428], ["Ba", 0.6524, 0.3483, 0.4535], ["O", 0.1892, 0.029, 0.479], ["Ba", 0.1763, 0.0602, 0.7316], ["N", 0.8903, 0.5231, 0.3996], ["Si", 0.0082, 0.3226, 0.7976], ["N", 0.2599, 0.2739, 0.6694], ["Si", 0.5445, 0.5325, 0.5172], ["O", 0.5076, 0.8875, 0.5307], ["Si", 0.3915, 0.3114, 0.6312], ["N", 0.4374, 0.1549, 0.405], ["O", 0.0234, 0.6126, 0.748], ["O", 0.2908, 0.4646, 0.9093], ["O", 0.6339, 0.9157, 0.8766], ["O", 0.5017, 0.9675, 0.3746], ["O", 0.0704, 0.7686, 0.3563], ["O", 0.9106, 0.571, 0.3014], ["N", 0.8262, 0.6164, 0.2238], ["O", 0.7177, 0.9377, 0.6895], ["O", 0.5415, 0.451, 0.7833], ["O", 0.8635, 0.3177, 0.8079], ["O", 0.5932, 0.2746, 0.7382], ["N", 0.3409, 0.9091, 0.4598], ["O", 0.3725, 0.1484, 0.2546], ["O", 0.6773, 0.8287, 0.3136], ["Ba", 0.5578, 0.0441, 0.7196], ["O", 0.8663, 0.089, 0.3194], ["Si", 0.0013, 0.0859, 0.8427], ["O", 0.9924, 0.0938, 0.6745], ["O", 0.0656, 0.5717, 0.597], ["Si", 0.2741, 0.4104, 0.2668], ["O", 0.6432, 0.4886, 0.5432], ["Si", 0.9758, 0.5854, 0.4496], ["Si", 0.6622, 0.4406, 0.5984], ["Si", 0.1389, 0.7283, 0.7114], ["N", 0.1808, 0.4516, 0.2324], ["O", 0.3491, 0.3328, 0.5765], ["N", 0.2079, 0.049, 0.3355], ["Ba", 0.7299, 0.5411, 0.7116], ["Si", 0.4642, 0.9853, 0.5025], ["Si", 0.4539, 0.0234, 0.4172], ["Ba", 0.4285, 0.5885, 0.7881], ["Si", 0.2874, 0.1762, 0.2922], ["Ba", 0.2877, 0.7992, 0.6061], ["N", 0.1722, 0.8368, 0.5348], ["N", 0.5877, 0.6882, 0.5317], ["N", 0.1875, 0.255, 0.4997], ["Si", 0.5929, 0.0302, 0.8735], ["Si", 0.1791, 0.7918, 0.4775], ["O", 0.0854, 0.5333, 0.3469], ["O", 0.8336, 0.8612, 0.6226], ["O", 0.3071, 0.3281, 0.8454], ["Si", 0.04, 0.4954, 0.7175], ["Si", 0.497, 0.1376, 0.5979], ["N", 0.151, 0.6326, 0.4594], ["N", 0.0787, 0.2372, 0.59], ["O", 0.1782, 0.0729, 0.5655], ["Si", 0.2947, 0.1765, 0.8443], ["O", 0.3816, 0.1852, 0.7959], ["O", 0.8694, 0.9415, 0.8512], ["Si", 0.0701, 0.889, 0.3242], ["H", 0.0914, 0.8958, 0.2416], ["H", 0.6232, 0.1652, 0.2156], ["H", 0.8355, 0.6683, 0.1939], ["H", 0.895, 0.9115, 0.2238], ["H", 0.4105, 0.0412, 0.894], ["H", 0.262, 0.5196, 0.9256], ["H", 0.0585, 0.1721, 0.9208], ["H", 0.7738, 0.2259, 0.9193]]}, "definitions": "The barrier for holes is the channel's valence edge less the insulator's, and that for electrons is the insulator's conduction edge less the channel's. By our own rule, the glass's valence edge passes over one filled level for every 20 anions, which in oxides usually puts it 0.2 to 0.7 eV under the highest, and with nitrogen can put it further. Its conduction edge passes over up to as many empty levels that are spread over fewer than ten atoms.", "run_times": ["r²SCAN and HSE06 on the channel in our DFT code, 2 runs (3 to 12 atoms): 10 to 58 s each on 16 vCPUs (AMD EPYC).", "melt, quench and vibrations of the glass with PET-MAD, 6 runs (114 atoms): 2,363 to 2,524 s each on 4 vCPUs (AMD EPYC).", "r²SCAN relaxation of the glass in our DFT code, 6 runs (114 atoms): 222 to 1,171 s each on 16 vCPUs (AMD EPYC, Intel Xeon).", "levels of the glass in our DFT code, once with HSE06 and twice with dielectric-dependent PBE0, 6 runs (114 atoms): 201 to 452 s each on 16 vCPUs (AMD EPYC).", "melt and quench of the film with PET-MAD, 16 runs (143 atoms): 2,017 to 3,082 s each on 4 vCPUs (AMD EPYC).", "relaxation of the sheet on the film with PET-MAD and D3, 16 runs (179 atoms): 481 to 896 s each on 4 vCPUs (AMD EPYC).", "r²SCAN+rVV10 relaxation of the stack in our DFT code, 16 runs (179 atoms): 82 to 290 s each on 16 vCPUs (AMD EPYC, Intel Xeon)."]}